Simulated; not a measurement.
{"film": "amorphous In–Ga–Zn oxide (In:Ga:Zn = 1:4:1)", "defect": "an oxygen vacancy", "series": "Oxygen vacancies in amorphous In–Ga–Zn oxide (In:Ga:Zn = 1:4:1), from site to site", "method": "Plane-wave PAW DFT in our DFT code, at the one k-point (¼, ¼, ¼) and at the film's own fixed lattice. r²SCAN found the structures, with the middle of a smooth cutoff at 330 eV in the searches and then at 540 eV. HSE06, DD-PBE0 and HISS are single points at those structures, at 510 eV. DD-PBE0 has 1/ε∞ = 0.294 of exact exchange, by the film's calculated ε∞, and HISS is a double range-separated hybrid. An even number of electrons was relaxed without spin, and then tested for a lower magnetic state in r²SCAN, but in the hybrids only at saddles with a narrow gap. \"HSE06, relaxed\" is no single point, but has each structure converged again in HSE06. At each charge DFT relaxed starting structures about the site, and for a full shell that stayed there a learned potential proposed more. The lowest form at the site was taken, which needn't be the lowest in the cell. Where hops were searched, it then settled, step by step, into any lower minimum that it reaches with its electrons kept, either over less than 0.2 eV or, if that minimum is no hop away, by a way no higher than its lowest hop. Values are for the settled form unless they say otherwise. A vacancy lies at that O site of the perfect film which is left over when all O are matched to those by the least movement, so it can move while trapped electrons stay on some of the same metals. An ionised one often settles at another site, and its main level then includes that move. Annealing, which wasn't done, would let an ionised one find lower sites and the glass close up further about it, and so raise its levels. A formation energy has the Fermi level at the conduction edge, counts O from ½O₂ and H from ½H₂ at rest, and has Kumagai and Oba's correction for a charge's images. A level (q/q′) is the Fermi level at which those charges tie. Levels are counted from the same method's conduction edge in the perfect cell, with its atoms at rest, so a negative one is in the gap and a positive one in the band. That edge is at Γ, from a 2×2×2 mesh. Electrons that spread over more than a quarter of the atoms are the band's, and give no value. Atoms' shares and charges, lengths and harmonic wavenumbers are r²SCAN's. A free energy adds the ideal gas and three modes for each atom that comes or goes, and no other change in the film's vibrations or edges. To see whether the glass itself had relaxed, each full shell's form was undone, with any missing O put back in the best of up to 25 holes. A form one hop away wasn't, and may include such a gain. It's the end of one of the lowest few hops, and others may end lower. In, Ga and Zn count as bonded to O within 2.65, 2.35 and 2.5 Å, and to H within 2.45, 2.2 and 2.25. A bond to O is broken or made if it passes that by 0.15 Å on both sides. Coordinates are in Å from the O, the vacant site, the H or the middle of two H.", "film's_making": "The film is modelled by 8 cubic, periodic and stoichiometric cells of 174 atoms, with no surface and no hydrogen of their own. A learned potential cooled each from a melt, at 10 K/ps from 1,900 to 700 K, at no pressure. r²SCAN relaxed the cells to zero pressure, though a cube keeps a shear stress of about 1 GPa, and aged them: it put a vacancy (neutral, and +2) or a proton at each O, or a hydride beside each metal atom, relaxed, undid that and relaxed again, and kept any form that was over 0.04 eV lower with no O–O or metal–metal bond. A wider search can still find lower ones. A sputtered or ALD film isn't made so, and its structure may differ.", "known_errors": "At 34 sites r²SCAN's search was repeated with twice the effort and another seed. Of their 60 forms, 49 kept their energy within 0.05 eV. Seven came out lower, by up to 0.4 eV (about 30% of r²SCAN's gap), and four higher, by up to 0.75. Forms in five compositions were relaxed again in cells eight times as large, in r²SCAN at the lower cutoff and with no new search. Some bare vacancies then gave their electrons to the band, and fell by 0.4 to 1.5 eV (30% of r²SCAN's gap or more), so the small cell can hold forms that a film wouldn't. They were all three neutral ones whose filled level lay within 0.3 eV of the conduction edge, three of 13 from there to 0.7, and seven of nine at +1 within 0.6, but none of 13 deeper forms. With electrons kept at the defect, 39 levels moved by 0.05 eV (root mean square; 4% of that gap), and 81 formation energies by 0.06, but 20 others, in which more than five atoms move over 0.5 Å, by 0.18 (15%). At the same structures, 16 r²SCAN levels differed in VASP by 0.04 eV, and 40 formation energies by 0.07 (root mean squares; 3 and 5% of the gap). From each method's conduction edge, 29 levels lay on average 0.57 eV higher in r²SCAN than in the RPA with G₀W₀'s edge, and 0.40 higher in HSE06 (19 and 14% of G₀W₀'s gap). DD-PBE0's and HISS's differed from the RPA's by 2 and 5% of it (root mean squares), though their gaps are 17% wider. Where the ionised vacancy barely stays at its site, how far it settles depends on the search. ", "lab_check": "We found no measured thermodynamic level or formation energy of this defect in an amorphous film, so those and their trends with composition are unchecked. In crystalline ZnO, each method makes the vacancy deep, with no stable +1 charge, as is observed. Its filled level's depth there was 32% (1.0 eV) less than its absorption peak's energy in HSE06, which misses our bar of 0.8 eV, and 9 to 11% less in DD-PBE0 and HISS. With no bar set, 53 neutral vacancies' filled levels in amorphous InGaZnO₄ were compared with the mean optical depths of states in two sorts of transistor, which were put down to vacancies only by comparison with DFT. On average HSE06's were 17 and 31% too shallow, DD-PBE0's 36 and 13% too deep, and HISS's within 15%. HSE06's gap of amorphous InGaZnO₄ is 21% under measured ones, and DD-PBE0's and HISS's are 8 to 9% over.", "cell": {"atoms": "In12 Ga48 Zn12 O102", "side_Å": 12.95, "film's_density_g/cm³": 5.53}, "site": "cell 3, site 134 (InGaZn), an O that was chosen at random, apart from its cell's others", "that_O_in_the_perfect_film": {"its_metals_(and_how_many_O_each_has)": "Ga at 1.91 Å (5 O), Zn at 1.92 Å (4 O), In at 2.44 Å (6 O)", "Bader_charge_e": -1.29, "electron's_potential_energy_over_the_mean_at_O_eV": 0.58, "atoms_within_3.5_Å_xyz": "O 0.00 0.00 0.00; Ga 0.90 0.96 -1.39; Zn -1.86 0.33 0.34; In 1.88 -0.98 1.21; O 2.58 0.12 -0.61; Ga -0.18 1.23 2.48; O 1.58 0.89 2.19; O -0.60 1.42 -2.54; O -1.47 -0.12 2.59; O -0.98 2.51 1.43; O -2.64 -0.97 -1.24; Zn -1.24 -2.02 2.02; O -0.67 -1.33 -2.82; O 1.49 2.71 -0.84; Ga -1.49 -2.45 -1.46; O -1.45 -3.02 0.34; Ga -1.98 0.07 -2.77; O 0.66 -2.28 2.49"}, "cell's_gap_eV": {"r²SCAN": 1.98, "HSE06": 3.14, "DD-PBE0": 4.28, "HISS": 4.07, "HSE06, relaxed": 3.17}, "calculated_static_permittivity_in_the_correction": 11.9, "charges": [{"charge": "+2", "starting_structures": "28, of which 1 went to another place or bonding", "film's_change": {"furthest_move": "O by 1.72 Å", "move_over_0.5_Å": "7 O, 3 Ga and 2 Zn", "bonds_broken": "1 In–O, 5 Ga–O and 2 Zn–O", "bonds_made": "5 Ga–O and 1 Zn–O"}, "atoms_within_3.5_Å_xyz": "O -0.87 1.24 -0.85; Ga 0.86 0.88 -1.54; O 2.24 -0.02 -0.52; Zn -1.99 0.95 0.66; In 2.12 -1.11 1.40; O -0.17 -0.09 -2.83; O 1.55 0.81 2.29; O -1.43 -0.16 2.64; Ga -0.16 1.20 2.80; O -2.60 -1.01 -1.28; Zn -1.21 -2.10 1.93; O -0.97 2.45 1.65; O 1.44 2.62 -0.90; Ga -1.95 0.42 -2.41; Zn -0.13 3.37 0.00; O -1.12 -3.18 0.18; O 0.68 -2.26 2.47; Ga -1.73 -2.61 -1.47", "formation_energy_eV": {"r²SCAN": 3.22, "HSE06": 3.48, "DD-PBE0": 4.5, "HISS": 4.57, "HSE06, relaxed": 3.52}, "of_which_the_images'_correction_in_r²SCAN_eV": 0.4, "a_lower_form_one_hop_away": {"hop": "the vacancy moves", "barrier_in_r²SCAN_eV": 0.27, "formation_energy_eV": {"r²SCAN": 2.78, "HSE06": 3.08, "DD-PBE0": 4.13, "HISS": 4.2, "HSE06, relaxed": 3.13}}}, {"charge": "+1", "starting_structures": "5, of which 5 gave electrons to the conduction band", "no_form": "r²SCAN found none here, and the hybrids weren't tried."}, {"charge": "0", "starting_structures": "38, of which 17 gave electrons to the conduction band", "trapped_electrons": {"of_the_highest_filled_level": "In with 4 O has 34% (and gains 0.88 e)"}, "film's_change": {"furthest_move": "O by 1.33 Å", "move_over_0.5_Å": "6 O, 1 Zn, 3 Ga and 1 In", "bonds_broken": "2 In–O, 4 Ga–O and 2 Zn–O", "bonds_made": "1 In–O, 3 Ga–O and 2 Zn–O"}, "atoms_within_3.5_Å_xyz": "In 1.77 -1.05 1.01; Zn -2.16 0.81 -0.17; O -0.98 2.01 0.87; Ga 1.10 1.08 -2.05; Ga -0.29 1.12 2.35; O 0.37 -0.57 -2.55; O -2.10 -0.74 -1.49; O 1.50 0.94 2.04; O 2.56 0.20 -0.92; O -1.52 -0.21 2.69; Zn -1.42 -2.00 2.04; Ga -1.55 -2.48 -1.33; O 1.51 2.72 -1.18; O -0.62 1.67 -2.81; Ga -1.41 -0.09 -3.14; Zn 0.03 3.45 -0.12; O -1.60 -3.06 0.40", "trapped_electrons'_Kohn–Sham_level_eV": {"r²SCAN": -0.17, "HSE06": -0.57, "DD-PBE0": -1.45, "HISS": -0.84, "HSE06, relaxed": -0.88}, "formation_energy_eV": {"r²SCAN": 3.85, "HSE06": 3.73, "DD-PBE0": 3.86, "HISS": 4.31, "HSE06, relaxed": 3.68}}], "level_(+2/0)_from_the_conduction_edge_eV": {"r²SCAN": 0.32, "HSE06": 0.12, "DD-PBE0": -0.32, "HISS": -0.13, "HSE06, relaxed": 0.08}, "that_level_with_the_lower_forms_one_hop_away_eV": {"r²SCAN": 0.54, "HSE06": 0.32, "DD-PBE0": -0.13, "HISS": 0.06, "HSE06, relaxed": 0.28}, "stable_charge_at_the_conduction_edge,_before_any_hop": {"r²SCAN": "+2", "HSE06": "+2", "DD-PBE0": "0", "HISS": "0", "HSE06, relaxed": "+2"}, "those_methods_agree_on_it": false, "notes": ["At charge +2, the film doesn't go back once the defect is undone, but in r²SCAN stays 0.07 eV over where it began.", "At charge 0, in r²SCAN, the highest filled level lies over the conduction edge or within 0.3 eV of it, so in a larger cell the band may take its electrons.", "At charge 0, the film doesn't go back once the defect is undone, but in r²SCAN stays 0.35 eV over where it began.", "In HISS, the other charge is the stable one after that hop."], "note_on_the_runs": "A run of rough relaxations has up to four, with the time of all and the steps of the longest.", "run_times": ["rough r²SCAN relaxations of a search, in our DFT code, 45 runs (173 to 174 atoms): 87 to 1,670 s each on 4 vCPUs (AMD EPYC, Intel Xeon).", "relaxations with a learned potential, and not DFT, 2 runs (173 atoms): 7 s each on one shared H100.", "r²SCAN relaxation and single point, in our DFT code, 5 runs (173 to 174 atoms): 247 to 644 s each on 8 vCPUs (AMD EPYC, Intel Xeon).", "single points in HSE06, DD-PBE0, HISS, with the search for lower states, in our DFT code, 2 runs (173 atoms): 48 to 51 s each on one H100.", "HSE06 relaxation and single point, in our DFT code, 2 runs (173 atoms): 24 to 25 s each on one H100.", "the molecule O₂ in each method, in our DFT code (2 atoms): 68 s on one H200.", "r²SCAN force constants by finite differences, in our DFT code (174 atoms): 177 s on 8 vCPUs (AMD EPYC).", "single points in HSE06, DD-PBE0, HISS, with the search for lower states, in our DFT code (174 atoms): 748 s on 16 vCPUs (AMD EPYC).", "HSE06 relaxation and single point, in our DFT code (174 atoms): 477 s on 16 vCPUs (AMD EPYC).", "single points in r²SCAN, HSE06, DD-PBE0, HISS, with the search for lower states, in our DFT code (174 atoms): 3,505 s on 32 vCPUs (Intel Xeon).", "single points in HSE06, with the search for lower states, in our DFT code (174 atoms): 40 s on one H100."]}